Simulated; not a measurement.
{"formula": "MgAu6In", "space_group": "Amm2", "property": "Mössbauer parameters", "of": {"nucleus": "197Au"}, "method": {"name": "r²SCAN", "program": "dft", "known_error": "Those of linear gold(I) were 11 to 38% too small, and those of square-planar gold(III) up to 1.9 mm/s off, most of all where the measured one is near zero."}, "notes": ["Spin–orbit coupling is left out, which can move the gradients at and beside Au and In. In our tests it moved some heavy elements' by next to nothing, and Bi's in Bi₂Se₃ by over half.", "Where the asymmetry is near 1, the signs and Vzz's axis say little."], "structure": {"cell": {"a": 4.813, "b": 5.827, "c": 10.175}, "sites": [["Mg", "2a", 0, 0, 0], ["Au", "2a", 0, 0, 0.499], ["Au", "2b", 0.5, 0, 0.1643], ["Au", "4d", 0, 0.2492, 0.2501], ["Au", "4e", 0.5, 0.247, 0.9174], ["In", "2b", 0.5, 0, 0.666]], "relaxed_in": "r²SCAN", "starting_structure": "a calculated one from the Alexandria database"}, "values": {"sites": {"Au1": {"isomer_shift_mm_per_s": null, "quadrupole_splitting_mm_per_s": 0.8, "Vzz_1e21_V_per_m2": 6.96, "asymmetry": 0.7, "Vzz_axis": "along b (towards a neighbouring Mg)"}, "Au2": {"isomer_shift_mm_per_s": null, "quadrupole_splitting_mm_per_s": -0.72, "Vzz_1e21_V_per_m2": -6.68, "asymmetry": 0.3, "Vzz_axis": "along c"}, "Au3": {"isomer_shift_mm_per_s": null, "quadrupole_splitting_mm_per_s": 0.74, "Vzz_1e21_V_per_m2": 6.22, "asymmetry": 0.88, "Vzz_axis": "towards a neighbouring Mg"}, "Au4": {"isomer_shift_mm_per_s": null, "quadrupole_splitting_mm_per_s": -0.75, "Vzz_1e21_V_per_m2": -7.0, "asymmetry": 0.22, "Vzz_axis": "at 28° to its shortest bond (to Au)"}}}, "ground_state": {"method": "r²SCAN", "program": "dft", "energy_above_hull_meV_per_atom": 16, "magnetic_order": "none"}, "notes_on_the_results": {"notes": ["The parameters are for atoms at rest. Velocities are for the γ ray of 77.3 keV. The splitting has the sign of eQVzz, for the ground level's tabulated quadrupole moment Q of +547 mb (Stone, IAEA, INDC(NDS)-0833, 2021). A site's number counts its element's sites in the structure's order.", "At Au1 the isomer shift comes out as +0.84 mm/s.", "At Au2 the isomer shift comes out as +0.64 mm/s.", "At Au3 the isomer shift comes out as +0.77 mm/s.", "At Au4 the isomer shift comes out as +0.65 mm/s.", "By Löwdin's projections in the DFT code, Au1's d orbitals hold 9.76 electrons, and dxy + dx²−y² − (dxz + dyz)/2 − dz² is −0.02, with z along the axis of Vzz; Au2's d orbitals hold 9.76 electrons, and dxy + dx²−y² − (dxz + dyz)/2 − dz² is −0.01, with z along the axis of Vzz; Au4's d orbitals hold 9.76 electrons, and dxy + dx²−y² − (dxz + dyz)/2 − dz² is −0.01, with z along the axis of Vzz. These counts move charge from anions to cations, so they compare only between sites with like neighbours, and to about 0.03 electron. A positive imbalance makes Vzz more positive, but uneven p orbitals, which aren't counted, often outweigh it.", "The isomer shift is against a source in Pt, from the density at the nucleus by a straight line that is fitted to the measured shifts of 12 sites. It misses those by nearly a fifth of their range, so the shift isn't given as a value.", "The remaining notes are on the crystal's structure and ground state.", "The crystal's structure is within 0.1 Å of space group P-6m2."]}, "run_times": {"this_property": ["r²SCAN single point with electric field gradients (8 atoms, 2,808 k-points): 2.9 min on 4 vCPUs (Intel Xeon).", "r²SCAN single point with electric field gradients on a coarser k-mesh as a check (8 atoms, 1,344 k-points): 84 s on 4 vCPUs (Intel Xeon).", "r²SCAN single point (8 atoms, 640 k-points): 50 s on 4 vCPUs (AMD EPYC).", "Together these used 21 vCPU-minutes."]}}